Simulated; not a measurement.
{"series": "Crystals of M(C12H21Si)(C2H4)2 (C12H21Si is Cc1c(C)c([Si](C)(C)C)[c-](C)c1C; C2H4 is C=C)", "what_changes": "the metal M, or the crystal's form", "about": "These values are gathered from the members' own records, and the series may have further members that aren't given here. A pair of members is compared in the methods that have both. The methods disagree on it if two put it in opposite orders, each by more than any stated margin, and it's otherwise too close to tell if one is within that margin. Signs are counted likewise. A percentage is null where the mean size is within the margin. Agreement between methods doesn't show that they're right.", "quantities": [{"quantity": "the static energy of sublimation, in kJ/mol", "methods_and_checks": ["Plane-wave PAW DFT in VASP 6.6.1, at 520 eV, without spin–orbit coupling. rev-vdW-DF2 relaxed the crystal, with its cell and in its starting symmetry unless a mode at Γ proved clearly unstable, and the free molecule. r²SCAN-D4, r²SCAN+rVV10 and, in all but the dearest crystals, PBE0-D4 are single points on those structures. The compound is taken to stay this crystal and to evaporate whole: melting, other crystal forms, the loss of a ligand and decomposition weren't calculated, so a value doesn't show that it can be sublimed. In a check against measurements, rev-vdW-DF2 met our marks for enthalpies and temperatures, but missed our mark for changes between like compounds. They're mostly halides, carbonyls, cyclopentadienyls and β-diketonates, with no amide or alkoxide. Some vibrations, single points and gases' shapes were redone after its first scores. On 69 measured crystals the enthalpy's mean error was 13% in rev-vdW-DF2, 13% in r²SCAN-D4, 19% in r²SCAN+rVV10 and 11% in PBE0-D4, with biases of +8%, +3%, +17% and +3%. Part of that is the measurements', as two of one compound differ by 13% on average, in the 39 that have several. In rev-vdW-DF2 the change between 92 like pairs was off by 14 kJ/mol (81% of its mean size), with the right sign in 40 of the 53 changes of 10 kJ/mol or more. On 29, the kelvins at which a measured pressure is reached were off by 8%, 12%, 8% and 12%, in that order of methods, and the pressures by a mean 1.0, 1.6, 1.0 and 1.7 powers of ten. For the 16 metal-organics, hypothetical packings included, log10 of the calculated pressure over the measured one averaged +1.2, +1.9, +0.1 and +2.4, and 9 M(acac)3's entropies of sublimation were 12 to 20% too high, which r²SCAN+rVV10's high enthalpies offset. Hypothetical packings were off by 24% in 25 enthalpies and 15% in 6 temperatures, in rev-vdW-DF2. The worst temperature, ZrBr4's, was off by -44%."], "members": [{"member": "Rh(C12H21Si)(C2H4)2 in P-1, COD 4068705", "rev-vdW-DF2": 114.0, "r²SCAN-D4": 103.1, "r²SCAN+rVV10": 117.5, "PBE0-D4": 98.6}, {"member": "Ir(C12H21Si)(C2H4)2 in P-1, hypothetical, packed as its analogue in COD 4068705", "rev-vdW-DF2": 115.9, "r²SCAN-D4": 104.7, "r²SCAN+rVV10": 119.4, "PBE0-D4": 101.0}], "agreement": {"margin": 2.0, "all methods": {"on_each_member's_sign": {"agree": 2, "disagree": 0}, "on_each_pair's_order": {"agree": 0, "disagree": 0, "too_close_to_tell": 1}}, "r²SCAN-D4 against rev-vdW-DF2": {"on_each_member's_sign": {"agree": 2, "disagree": 0}, "on_each_pair's_order": {"agree": 0, "disagree": 0, "too_close_to_tell": 1}, "mean_difference": -11.1, "mean_absolute_difference_as_percent_of_the_mean_size": 9.6, "mean_absolute_difference_in_changes_between_members_as_percent_of_their_mean_size": null}, "r²SCAN+rVV10 against rev-vdW-DF2": {"on_each_member's_sign": {"agree": 2, "disagree": 0}, "on_each_pair's_order": {"agree": 0, "disagree": 0, "too_close_to_tell": 1}, "mean_difference": 3.5, "mean_absolute_difference_as_percent_of_the_mean_size": 3.0, "mean_absolute_difference_in_changes_between_members_as_percent_of_their_mean_size": null}, "PBE0-D4 against rev-vdW-DF2": {"on_each_member's_sign": {"agree": 2, "disagree": 0}, "on_each_pair's_order": {"agree": 0, "disagree": 0, "too_close_to_tell": 1}, "mean_difference": -15.2, "mean_absolute_difference_as_percent_of_the_mean_size": 13.2, "mean_absolute_difference_in_changes_between_members_as_percent_of_their_mean_size": null}}}]}